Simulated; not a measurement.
{"material": "amorphous Al₅₂Si₃₅Ta₁₃ oxide", "nominal_atomic_percent": {"Al": 18.54, "O": 64.35, "Si": 12.48, "Ta": 4.63}, "how_its_cells_were_made": "The learned potential PET-MAD-S 1.6 cooled 6 melts of about 100 atoms (starting temperature 3500 to 4500 K) at 77 to 99 K/ps, with its pressure corrected to DFT's, to 45% of their starting temperature, and then to 300 K in a few ps. VASP, in r²SCAN+rVV10 without spin, then relaxed each glass's atoms and volume at 0 K. Springs kept the hot anions from pairing. So fast a quench leaves more disorder than a real glass has, and the composition may really crystallise or unmix.", "cell": "Number 6 of 6. One cell's values scatter about the glass's.", "atoms_in_the_cell": {"Al": 19, "O": 67, "Si": 13, "Ta": 5}, "structure": {"method": "A learned potential's quench, last relaxed in r²SCAN+rVV10 by our DFT code.", "cubic_cell_side_angstrom": 10.768, "positions_angstrom": {"Al": [[1.49, 3.05, 1.14], [2.42, 3.48, 4.23], [7.99, 8.57, 1.88], [2.49, 4.84, 10.07], [5.45, 1.79, 5.53], [8.32, 7.4, 8.73], [9.27, 6.86, 0.34], [10.06, 9.31, 10.07], [9.06, 2.67, 2.2], [10.3, 3.84, 10.46], [9.39, 5.68, 3.29], [4.34, 7.85, 2.31], [4.92, 0.53, 7.94], [6.43, 5.86, 2.07], [8.32, 3.81, 5.17], [2.03, 8.84, 1.12], [6.74, 5.33, 7.15], [8.04, 2.76, 8.23], [0.55, 8.55, 6.02]], "O": [[8.91, 6.33, 7.46], [0.72, 1.89, 7.82], [9.5, 8.61, 0.94], [1.2, 8.81, 10.35], [4.34, 0.73, 9.72], [3.12, 0.5, 3.72], [10.41, 0.27, 9.85], [4.12, 10.15, 6.94], [0.11, 6.15, 2.5], [7.81, 9.08, 3.51], [6.8, 2.91, 9.4], [4.6, 7.74, 5.9], [5.83, 4.41, 2.8], [1.21, 10.07, 2.08], [6.78, 6.11, 5.58], [4.32, 2.09, 7.1], [6.85, 9.47, 0.88], [6.26, 10.39, 8.84], [4.52, 5.22, 5.03], [9.51, 5.42, 5.12], [4.47, 9.18, 3.39], [2.18, 8.86, 5.5], [0.38, 0.35, 4.9], [6.55, 4.95, 0.38], [0.34, 9.16, 7.67], [9.52, 5.21, 0.19], [9.89, 8.43, 5.01], [2.18, 5.13, 3.77], [1.22, 3.57, 10.13], [6.43, 0.99, 6.84], [10.73, 4.36, 7.19], [5.45, 7.04, 1.16], [10.48, 2.91, 1.21], [9.62, 1.25, 3.14], [8.71, 4.03, 3.33], [9.34, 2.43, 5.49], [2.52, 4.03, 7.48], [5.12, 8.34, 9.74], [7.77, 2.61, 1.08], [8.56, 9.26, 8.77], [8.14, 6.64, 2.28], [7.48, 8.85, 6.26], [2.49, 7.31, 2.12], [0.61, 6.84, 6.7], [3.74, 9.02, 0.88], [5.18, 2.71, 0.65], [2.16, 4.82, 1.22], [5.49, 6.93, 3.45], [5.21, 4.53, 7.58], [3.69, 3.22, 9.44], [6.48, 3.24, 5.01], [2.68, 1.83, 0.72], [4.04, 5.7, 9.94], [7.67, 7.19, 10.41], [5.65, 0.65, 4.25], [1.49, 6.06, 9.36], [1.58, 2.54, 2.91], [6.64, 6.63, 8.32], [2.91, 8.04, 7.89], [8.66, 10.72, 5.43], [4.93, 0.31, 1.63], [8.84, 1.09, 7.88], [9.53, 2.81, 9.26], [4.11, 2.88, 4.38], [7.88, 3.96, 6.99], [10.03, 7.52, 9.53], [1.45, 2.86, 5.5]], "Si": [[8.46, 9.13, 4.95], [10.26, 1.4, 8.75], [4.65, 10.74, 3.21], [1.71, 5.86, 2.44], [9.66, 1.08, 4.76], [6.63, 3.3, 0.21], [5.34, 6.63, 5.03], [10.15, 5.77, 6.62], [1.15, 3.27, 7.01], [3.97, 2.07, 10.61], [5.26, 4.03, 4.21], [4.03, 3.53, 7.84], [3.46, 8.75, 6.49]], "Ta": [[5.66, 6.57, 10.02], [5.29, 9.94, 0.04], [1.24, 7.74, 8.67], [1.37, 0.66, 3.32], [7.63, 10.32, 7.48]]}}, "density": {"method": "The volume that VASP's r²SCAN+rVV10 gave after the learned potential's quench.", "known_error": "It was 4% from the measured density (root mean square) in 45 oxide glasses and dense films.", "g_per_cm3": 3.8}, "thermal_conductivity": {"method": "Calculated by the harmonic theory of Allen and Feldman, in r²SCAN+rVV10 without spin, by our plane-wave PAW DFT code. That relaxed the cell's atoms again at its volume, to 0.003 eV/Å, and found its force constants by perturbation theory, at 500 eV and Γ. They were interpolated to 4×4×4 wavevectors, with the long-ranged forces of the Born charges. A mode's diffusivity sums its couplings to the others by the heat flux, and we gave that sum's delta function a Gaussian's standard deviation of 1.4 meV, which is four spacings of the lower half of the modes. The modes have Bose–Einstein statistics, and the structure is frozen at every temperature. Anharmonicity, the long free paths of sound waves, any electrons' heat and a film's interfaces are left out.", "known_error": "It usually reads low, and it failed its check on films. For about 55 bulk oxide glasses at room temperature, it gave a median 0.8 of the measured value, and 0.65 to 1.1 for eight in ten. About a quarter of those were measured as diffusivities, which we multiplied by our own heat capacities. For 19 oxide and nitride films the median was 0.8 too, but that range was 0.5 to 1.6, and it predicted the changes between one laboratory's films no better than assuming none. In–Zn and In–Ga–Zn oxides read 0.45 to 0.75, and no oxide of Hf or Zr could be checked. Other temperatures are nearly unchecked, and the cold values can be much lower still, as Si₃N₄'s was at 100 K.", "at_300_k_w_per_m_k": 0.981, "along_x_y_and_z_at_300_k_w_per_m_k": [0.99, 0.971, 0.983], "by_temperature_w_per_m_k": {"100 K": 0.435, "150 K": 0.639, "200 K": 0.789, "250 K": 0.899, "300 K": 0.981, "400 K": 1.09, "500 K": 1.16, "600 K": 1.2}}, "dielectric_response": {"method": "Perturbation theory in r²SCAN+rVV10 by our DFT code, on a shifted 2×2×2 mesh, with the ions' part from the harmonic modes at Γ. One soft mode can dominate that part in a cell.", "known_error": "These weren't themselves checked against measurements. In 356 oxide cells both constants were a median 2% above those of a method in VASP, whose static constant erred by about 25% against measured oxides. That one was 1.6 to 1.8 times too high for five of nine films with much La or Zr, and only 0.4 to 0.6 of the four highest measured constants, those of Nb₂O₅, SrTa₂O₆, LaLuO₃ and a bismuth borate.", "electronic_dielectric_constant": 2.87, "static_dielectric_constant": 8.64, "mean_born_charges_e": {"Al": 2.89, "O": -1.85, "Si": 3.35, "Ta": 5.07}}, "run_times": ["r²SCAN+rVV10 relaxation, perturbation theory with a field and Allen–Feldman sums in our DFT code (104 atoms): 411 s on 16 vCPUs (AMD EPYC)."]}